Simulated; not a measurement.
{"material": "amorphous SiO₂/largely crystalline HfO₂ with an oxide layer of 75% Y and 25% Ti", "family": "dipole layers between amorphous silica and largely crystalline hafnia", "design": {"dopant": "Ti", "codopant": "Y", "share": 75}, "added_cations_1e14_per_cm2": {"Ti": 1.81, "Y": 5.44}, "method": "Learned potentials made this structure. NEP89 quenched the two films, and PET-MAD relaxed them, and then, with every mass set to 25 u, melted the middle of the stack at 5000 K, held it at 3200 K for 4.5 ps, cooled it to 1400 K in 9 ps and then to 100 K, and relaxed it. r²SCAN at 500 eV (PAW, Γ point, dipole correction) then relaxed it for up to 12 steps, towards 0.12 eV/Å. Atoms tagged 0 stayed where the potentials put them, and those tagged 2 moved as one body. The undoped stacks' and crystalline oxides' values were calculated beforehand in the DFT code, with the same PAW files. A threshold shift is the vacuum step of a blank, which is the same stack with a layer of HfO₂, less this stack's.", "check_against_measurements": "This method missed its check: for six elements, differences between mean shifts were 0.32 V off, where 0.25 was allowed and predicting no change gives 0.44. That supports a large change's direction, and not its size. The other quantities are unchecked. Measured with Ti alone, in other stacks: about +0.25 V for 1 nm of its oxide (Maeng et al., Applied Physics Letters 96, 082905, 2010). Measured with Y alone, in other stacks: −0.14 V for 0.1 nm of its oxide, and −0.22 V for 0.7 nm (Zheng et al., IEEE Transactions on Electron Devices, 2022).", "limits": "There is no silicon channel, gate metal or fixed charge, and the layer was put at the interface by hand. The potentials have no explicit long-range electrostatics. PET-MAD's energies favour large dipoles more than r²SCAN's do, so it probably exaggerates differences between layers. The slab's free faces can set its gap. The melt's height is fixed by an assumed volume for each oxide, which the added thickness mostly repeats.", "note": "This is one small glass. Its step scatters from glass to glass by 0.6 to 1.2 V, depending on the layer, so only the mean of many is a prediction. A state's shares are as the DFT code divides it among the atoms, and another division would give other shares.", "zero_of_the_shifts": "The blank only adds HfO₂ to HfO₂, which should shift nothing, yet its vacuum step lies 0.26 ± 0.05 V from that of the stack with no layer, for an unknown cause. So the zero of these shifts is unsure by about that much, and those from the blank were mostly more negative than the measured ones. This layer's mean shift is negative from the blank and positive from the stack with no layer, so the calculation doesn't show which way it moves a threshold.", "threshold_shift_of_all_cells_V": {"mean": -0.217, "standard_error": 0.07, "cells": 128, "mean_from_the_stack_with_no_layer": 0.047}, "r2SCAN": {"vacuum_step_hafnia_less_silica_eV": -1.454, "slab_gap_eV": 3.321, "highest_filled_state_shares": {"O": 0.93, "Si": 0.0, "Hf": 0.04, "Y": 0.02, "Ti": 0.0}, "lowest_empty_state_shares": {"O": 0.21, "Si": 0.01, "Hf": 0.02, "Y": 0.02, "Ti": 0.74}, "threshold_shift_V": 0.686, "largest_force_left_eV_per_angstrom": 0.874, "dopants": {"Ti": {"effective_coordination_number": 4.27, "oxygen_bond_angstrom": 1.853, "share_of_its_oxygens_on_Si": 0.44, "share_of_its_oxygens_on_Hf": 0.44}, "Y": {"effective_coordination_number": 5.0, "oxygen_bond_angstrom": 2.238, "share_of_its_oxygens_on_Si": 0.4, "share_of_its_oxygens_on_Hf": 0.56}}, "Si_O_Si_bridges": 41, "oxygens_on_one_Si": 14, "O_O_bonds": 0}, "structure_from_the_learned_potentials": {"cell_angstrom": [10.5, 10.5, 29.0], "elements": "O Si Si O O Si Si O O Si O O O O O O Si Si O O O O O Si O O O O O Si O O Si Si Si O O O O O Si O Si O O Si O Si O O O O O O Si Si Si O Si O Si O O O O O Si Si Si O O O O O Hf O O O O O Hf O Hf O Hf O O O O Hf O O O O O Hf O Hf Hf O Hf O O Hf Hf O O O O Hf O O Hf O O Hf Hf O Hf Hf O Hf Hf O O O Hf O O O O Hf O Hf O O Hf Hf O O O O O O O Y Ti O Y O Ti O O O Y Y O O Y O O O O Y O", "tags": "100010010110110111110011000011111010011100101100100110011100101100100111222212212121221211222221122221211212112212211212111111212112211222111111111111111111111111111", "positions_angstrom": [[0.94, 3.988, 10.348], [0.858, 0.258, 6.462], [0.683, 7.931, 6.114], [0.767, 7.976, 7.744], [7.768, 8.929, 13.189], [5.648, 7.048, 6.368], [1.409, 3.101, 6.527], [4.752, 6.468, 9.831], [6.904, 7.275, 5.316], [2.997, 1.056, 11.463], [2.505, 8.085, 12.735], [8.52, 2.298, 7.989], [4.231, 0.161, 10.781], [1.95, 0.058, 12.232], [2.857, 6.079, 7.834], [3.464, 2.176, 12.485], [10.446, 6.819, 16.837], [5.761, 0.344, 10.292], [10.311, 6.331, 10.635], [2.377, 6.185, 10.506], [10.346, 3.455, 6.268], [1.143, 9.414, 5.58], [4.067, 5.118, 12.831], [1.493, 9.034, 11.878], [4.306, 6.373, 5.712], [8.108, 4.556, 6.768], [7.948, 8.412, 7.401], [8.141, 2.042, 5.516], [9.014, 10.476, 11.469], [7.477, 2.51, 9.248], [4.985, 1.652, 16.614], [10.47, 8.657, 12.362], [6.395, 8.924, 14.057], [8.178, 8.204, 5.78], [8.887, 8.951, 12.017], [1.36, 10.481, 7.984], [1.685, 6.778, 5.586], [2.266, 1.717, 10.199], [6.261, 9.543, 9.406], [9.0, 10.283, 15.093], [8.206, 0.493, 6.07], [6.148, 6.028, 7.516], [8.069, 1.223, 11.843], [6.993, 0.261, 7.164], [0.219, 5.247, 16.403], [8.909, 1.384, 14.858], [1.627, 2.932, 8.114], [8.802, 3.104, 6.593], [1.747, 8.998, 10.222], [5.395, 8.51, 7.098], [6.852, 3.969, 9.019], [8.249, 2.354, 10.684], [6.859, 8.522, 15.588], [9.749, 0.4, 6.584], [2.838, 5.842, 6.24], [2.118, 3.18, 9.589], [9.223, 7.248, 9.849], [9.875, 8.729, 9.431], [6.639, 9.308, 7.833], [1.596, 1.596, 5.894], [1.039, 5.415, 11.097], [2.412, 4.269, 5.954], [8.251, 7.814, 11.033], [6.136, 1.594, 9.334], [9.667, 7.594, 5.59], [8.064, 9.692, 5.075], [3.461, 5.708, 9.313], [0.899, 9.18, 8.835], [7.376, 5.182, 8.085], [8.414, 6.2, 8.884], [8.409, 1.73, 13.346], [3.47, 4.079, 9.494], [4.581, 6.576, 22.114], [4.251, 8.326, 23.925], [3.103, 10.076, 23.499], [7.06, 4.826, 23.878], [8.354, 4.934, 20.152], [9.504, 8.329, 23.922], [7.103, 10.08, 21.919], [8.424, 0.859, 19.801], [0.439, 1.326, 22.392], [5.627, 10.309, 14.35], [5.696, 4.826, 22.4], [8.498, 8.702, 19.766], [3.106, 3.076, 23.496], [1.808, 4.832, 23.875], [2.874, 3.215, 15.071], [7.109, 6.57, 21.917], [3.164, 1.642, 20.102], [6.773, 10.064, 19.71], [4.579, 3.076, 22.106], [4.577, 10.079, 22.114], [9.83, 6.58, 22.109], [1.806, 1.326, 23.865], [9.503, 4.832, 23.925], [3.036, 10.117, 19.94], [2.996, 10.138, 15.688], [8.359, 6.577, 23.502], [5.694, 1.328, 22.404], [9.501, 1.322, 23.92], [8.357, 3.077, 23.507], [6.623, 6.577, 18.344], [1.853, 3.08, 21.912], [1.468, 2.899, 19.494], [2.933, 4.396, 16.769], [7.109, 3.077, 21.921], [3.275, 3.607, 18.653], [9.829, 3.08, 22.117], [8.069, 2.06, 16.078], [10.084, 10.085, 19.539], [9.823, 10.076, 22.104], [7.062, 8.326, 23.871], [9.696, 3.538, 16.704], [1.853, 10.074, 21.912], [1.858, 6.576, 21.912], [8.086, 2.974, 19.876], [7.762, 6.804, 19.938], [4.248, 1.331, 23.924], [4.579, 6.887, 18.8], [3.105, 6.575, 23.5], [1.332, 2.787, 17.394], [4.793, 3.03, 19.753], [1.502, 6.682, 19.703], [5.185, 4.931, 20.269], [7.171, 9.917, 17.692], [0.606, 8.463, 20.348], [0.444, 4.83, 22.398], [4.552, 7.709, 16.95], [1.81, 8.328, 23.869], [7.941, 4.598, 16.446], [0.965, 4.754, 20.218], [8.357, 10.076, 23.501], [7.06, 1.331, 23.88], [6.308, 3.151, 16.424], [3.217, 7.966, 19.843], [4.25, 4.822, 23.919], [0.443, 8.33, 22.394], [5.692, 8.328, 22.4], [10.442, 6.808, 18.464], [6.548, 3.091, 18.637], [5.889, 1.361, 20.389], [5.907, 3.181, 14.554], [4.951, 4.768, 16.777], [0.449, 1.321, 20.317], [5.354, 7.755, 13.633], [5.113, 9.976, 16.723], [8.502, 9.28, 16.562], [1.665, 10.314, 18.579], [2.842, 7.959, 15.129], [8.919, 7.413, 16.498], [2.697, 4.562, 13.721], [9.652, 3.091, 18.619], [10.354, 2.049, 15.281], [5.98, 8.124, 20.269], [1.265, 0.596, 16.558], [4.264, 6.982, 11.86], [0.992, 7.845, 16.152], [6.553, 0.623, 11.695], [6.63, 6.375, 16.231], [1.237, 5.11, 12.673], [9.876, 10.081, 17.534], [4.754, 10.036, 18.915], [2.76, 6.035, 18.218], [4.461, 1.697, 14.341], [2.75, 5.743, 15.157]]}, "structure_after_r2SCAN": {"cell_angstrom": [10.5, 10.5, 29.0], "elements": "O Si Si O O Si Si O O Si O O O O O O Si Si O O O O O Si O O O O O Si O O Si Si Si O O O O O Si O Si O O Si O Si O O O O O O Si Si Si O Si O Si O O O O O Si Si Si O O O O O Hf O O O O O Hf O Hf O Hf O O O O Hf O O O O O Hf O Hf Hf O Hf O O Hf Hf O O O O Hf O O Hf O O Hf Hf O Hf Hf O Hf Hf O O O Hf O O O O Hf O Hf O O Hf Hf O O O O O O O Y Ti O Y O Ti O O O Y Y O O Y O O O O Y O", "tags": "100010010110110111110011000011111010011100101100100110011100101100100111222212212121221211222221122221211212112212211212111111212112211222111111111111111111111111111", "positions_angstrom": [[1.192, 3.94, 10.488], [0.858, 0.258, 6.462], [0.683, 7.931, 6.114], [0.767, 7.976, 7.744], [8.022, 9.161, 13.126], [5.648, 7.048, 6.368], [1.409, 3.101, 6.527], [4.833, 6.549, 9.724], [6.904, 7.275, 5.316], [3.213, 1.024, 11.378], [2.7, 8.23, 12.619], [8.52, 2.298, 7.989], [4.392, -0.013, 10.799], [2.042, 0.156, 12.118], [2.857, 6.079, 7.834], [3.822, 2.097, 12.341], [10.908, 7.211, 16.597], [5.904, 0.307, 10.315], [10.408, 6.255, 10.529], [2.486, 6.225, 10.475], [10.346, 3.455, 6.268], [1.143, 9.414, 5.58], [4.214, 5.536, 12.781], [1.621, 9.116, 11.799], [4.306, 6.373, 5.712], [8.108, 4.556, 6.768], [7.948, 8.412, 7.401], [8.141, 2.042, 5.516], [9.201, 10.533, 11.287], [7.496, 2.526, 9.242], [5.277, 2.14, 16.613], [10.628, 8.71, 12.303], [6.658, 9.283, 13.982], [8.178, 8.204, 5.78], [9.073, 9.031, 11.913], [1.36, 10.481, 7.984], [1.685, 6.778, 5.586], [2.583, 1.701, 10.068], [6.375, 9.502, 9.428], [9.42, 10.533, 14.983], [8.206, 0.493, 6.07], [6.148, 6.028, 7.516], [8.268, 1.268, 11.761], [6.993, 0.261, 7.164], [0.557, 5.626, 16.139], [9.306, 1.63, 14.704], [1.627, 2.932, 8.114], [8.802, 3.104, 6.593], [1.827, 9.012, 10.158], [5.395, 8.51, 7.098], [6.852, 3.969, 9.019], [8.33, 2.425, 10.631], [7.194, 8.796, 15.466], [9.749, 0.4, 6.584], [2.838, 5.842, 6.24], [2.276, 3.178, 9.547], [9.281, 7.203, 9.851], [9.905, 8.709, 9.453], [6.639, 9.308, 7.833], [1.596, 1.596, 5.894], [1.178, 5.446, 11.098], [2.412, 4.269, 5.954], [8.378, 7.791, 11.086], [6.183, 1.572, 9.353], [9.667, 7.594, 5.59], [8.064, 9.692, 5.075], [3.541, 5.746, 9.283], [0.899, 9.18, 8.835], [7.376, 5.182, 8.085], [8.409, 6.197, 8.896], [8.731, 1.844, 13.2], [3.597, 4.115, 9.4], [4.99, 6.827, 21.997], [4.66, 8.577, 23.808], [3.511, 10.327, 23.382], [7.468, 5.077, 23.762], [8.778, 5.277, 19.882], [9.913, 8.58, 23.805], [7.511, 10.331, 21.802], [8.827, 1.127, 19.709], [0.847, 1.578, 22.276], [6.039, 10.728, 14.344], [6.104, 5.077, 22.284], [8.84, 8.916, 19.593], [3.514, 3.327, 23.38], [2.216, 5.083, 23.758], [3.239, 3.744, 14.948], [7.517, 6.821, 21.8], [3.576, 1.952, 19.872], [7.194, 10.359, 19.6], [4.987, 3.327, 21.989], [4.986, 10.33, 21.998], [10.238, 6.831, 21.992], [2.215, 1.578, 23.748], [9.912, 5.083, 23.809], [3.325, 10.461, 19.872], [3.358, 10.706, 15.442], [8.767, 6.828, 23.385], [6.102, 1.58, 22.287], [9.91, 1.573, 23.804], [8.765, 3.328, 23.39], [6.802, 7.054, 18.162], [2.262, 3.331, 21.796], [1.883, 3.197, 19.332], [3.56, 4.853, 16.713], [7.517, 3.328, 21.804], [3.678, 4.053, 18.597], [10.238, 3.332, 22.0], [8.49, 2.316, 15.929], [10.464, 10.323, 19.438], [10.231, 10.328, 21.987], [7.471, 8.577, 23.754], [10.179, 3.853, 16.523], [2.262, 10.325, 21.795], [2.266, 6.827, 21.796], [8.532, 3.3, 19.728], [7.984, 7.06, 19.79], [4.656, 1.582, 23.808], [4.923, 7.93, 18.518], [3.514, 6.826, 23.383], [1.739, 3.057, 17.258], [5.254, 3.307, 19.56], [1.988, 6.969, 19.581], [5.931, 5.014, 20.248], [7.504, 10.272, 17.56], [0.942, 8.699, 20.238], [0.852, 5.082, 22.281], [4.717, 8.381, 16.564], [2.218, 8.58, 23.752], [8.39, 4.873, 16.321], [1.388, 5.041, 20.062], [8.765, 10.327, 23.384], [7.468, 1.582, 23.763], [6.768, 3.432, 16.23], [3.503, 8.38, 19.933], [4.658, 5.073, 23.803], [0.851, 8.581, 22.277], [6.1, 8.579, 22.284], [11.12, 7.17, 18.189], [7.024, 3.292, 18.467], [6.202, 1.551, 20.234], [6.311, 3.377, 14.387], [5.493, 5.11, 16.496], [0.899, 1.562, 20.183], [5.497, 8.276, 13.476], [5.468, 10.48, 16.56], [8.848, 9.585, 16.451], [2.028, 10.528, 18.433], [3.228, 8.469, 14.911], [9.313, 7.727, 16.437], [2.858, 5.148, 13.78], [10.062, 3.374, 18.443], [10.748, 2.335, 15.078], [6.348, 8.462, 20.201], [1.575, 0.875, 16.438], [4.499, 7.32, 11.678], [1.31, 8.345, 15.878], [6.757, 0.618, 11.669], [7.16, 6.646, 16.111], [1.326, 5.359, 12.705], [10.192, 10.375, 17.445], [5.061, 10.052, 18.751], [3.416, 6.534, 18.146], [4.665, 2.082, 14.262], [3.105, 6.266, 15.227]]}, "run_times": ["melt and quench of 2 cells with the learned potential PET-MAD, 64 runs (165 atoms): 2,120 to 9,281 s each on 4 vCPUs (AMD EPYC, Intel Xeon).", "r²SCAN relaxation, 128 runs (165 atoms): 113 to 1,138 s each on 16 vCPUs (AMD EPYC, Intel Xeon).", "HSE06 single point, 4 runs (165 atoms): 720 to 931 s each on 16 vCPUs (Intel Xeon)."]}